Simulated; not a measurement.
{"formula": "NaCa2InF8", "space_group": "Pmmm", "property": "refractive index and optical absorption", "method": {"name": "r²SCAN by independent particles, moved to HSE06's gap, without excitons, local fields, phonons or spin–orbit coupling", "program": "dft", "known_error": "In our tests on 54 crystals with direct gaps over 1.2 eV, it missed the refractive index measured below the gap by 3% on average, while Abbe numbers were about a quarter too high, and absorption near the edge was often only half the measured."}, "notes": ["The onsets rest on HSE06's gap, which is too narrow in such halides, and leave out excitons, which lower a real edge and so take back part of that error. In our tests on five, that gap lay from 1.5 eV under the measured edge of absorption to 0.3 above it.", "The remaining notes are on the crystal's structure and ground state.", "The gap of a halide in r²SCAN is typically 25 to 35% too narrow, by our tests."], "structure": {"cell": {"a": 3.839, "b": 5.358, "c": 7.571}, "sites": [["Na", "1a", 0, 0, 0], ["Ca", "2t", 0.5, 0.5, 0.2387], ["In", "1c", 0, 0, 0.5], ["F", "2o", 0.5, 0.2556, 0], ["F", "2p", 0.5, 0.231, 0.5], ["F", "4u", 0, 0.2468, 0.2786]], "relaxed_in": "r²SCAN", "starting_structure": "a calculated one from the Alexandria database"}, "values": {"refractive_index_at_long_wavelengths": 1.47, "electronic_permittivity": 2.16, "refractive_index_at_589_nm": 1.48, "refractive_index_at_589_nm_by_polarisation": {"along a": 1.47, "along b": 1.48, "along c": 1.49}, "birefringence_at_long_wavelengths": 0.016, "birefringence_at_589_nm": 0.016, "abbe_number": 86, "onset_of_direct_absorption_at_1_per_μm_eV": 7.14, "onset_above_band_gap_eV": 0.97, "onset_of_direct_absorption_at_10_per_μm_eV": 7.95, "direct_absorption_at_589_nm_per_μm": 0, "efficiency_of_an_ideal_solar_cell_0.5_μm_thick_by_direct_absorption_percent": 0.0}, "ground_state": {"method": "r²SCAN", "program": "dft", "energy_above_hull_meV_per_atom": 30, "magnetic_order": "none"}, "notes_on_the_results": {"notes": ["Every transition is moved up by 1.40 eV, which makes the least direct gap 6.18 eV, as in HSE06. That is also its band gap, to within 0.02 eV.", "The transition across r²SCAN's least direct gap, at Γ, is weak: its Kane energy 2|p|²/m is 0.09 eV, as a mean over polarisations (0.00 along a, 0.27 along b and 0.00 along c). The first transition at that point whose mean Kane energy is 1 eV or more lies 0.95 eV higher.", "Direct absorption that is under 1 per μm, but can still matter in a thick piece, begins at the least direct gap of 6.18 eV.", "Some polarisation reaches 1 per μm at 7.13 eV, and at 7.32 eV all of them do, a spread of 0.20 eV. By axis, it is first reached at 7.13 eV along a, 7.32 eV along b and 7.13 eV along c.", "Up to 13 eV, the mean ε₂, smoothed by 0.1 eV, has a peak of 0.90 at 9.0 eV."]}, "run_times": {"this_property": ["HSE06 single point (12 atoms, 32 k-points): 14 s on 16 vCPUs (Intel Xeon).", "r²SCAN single point with independent-particle optics (12 atoms, 108 k-points, 94 bands, k·p interpolation between the k-points): 56 s on 4 vCPUs (Intel Xeon).", "r²SCAN single point with independent-particle optics (12 atoms, 108 k-points, 1 k-point for the optics, 33 empty bands): 15 s on 4 vCPUs (Intel Xeon).", "Together these used 8.5 vCPU-minutes."]}}